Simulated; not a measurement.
{"formula": "CoSb2O6", "space_group": "P4_2/mnm", "property": "band gap and magnetic moments under pressure", "method": {"name": "r²SCAN+U (U = 2.3 eV on Co), from cells of slightly less and more volume with the shape and atoms relaxed, at 0 K", "program": "dft", "known_error": "In our tests of r²SCAN on nine mostly stiff crystals without moments, the gap's dE/d ln V was on average 1.0 eV from the measured one and its dE/dP 7 meV per GPa, though a soft crystal's error per GPa can be many times that, and those tests say nothing of a magnet's slopes."}, "notes": ["The slopes leave out spin–orbit coupling, which can change them.", "The remaining notes are on the crystal's structure and ground state.", "In our tests on oxides, the gap in r²SCAN with a U missed measured ones by 0.5 eV on average, and was about as often too wide as too narrow.", "r²SCAN+U can choose the wrong magnetic order, or give one to a crystal that really has none."], "structure": {"cell": {"a": 4.671, "c": 9.327}, "sites": [["Co", "2a", 0, 0, 0], ["Sb", "4e", 0, 0, 0.3322], ["O", "4f", 0.3105, 0.3105, 0], ["O", "8j", 0.3011, 0.3011, 0.3266]], "relaxed_in": "r²SCAN+U (U = 2.3 eV on Co)", "starting_structure": "a measured one from the Crystallography Open Database"}, "values": {"gap_slope_with_pressure_meV_per_GPa": 25.0, "gap_slope_with_log_volume_eV": -4.9, "least_direct_gap_slope_with_log_volume_eV": -4.9, "log_moment_slope_with_log_volume": 0.0, "hydrostatic_bulk_modulus_GPa": 196}, "ground_state": {"method": "r²SCAN+U", "program": "dft", "energy_above_hull_meV_per_atom": 0, "band_gap_eV": 1.18, "band_gap_with_spin_orbit_eV": 1.18, "magnetic_order": "antiferromagnetic"}, "notes_on_the_results": {"notes": ["With 2% less and more volume (steps of 0.02 in ln V), and the shape and atoms relaxed, in the same magnetic order, the pressure changes by +4.12 and −3.72 GPa, which is a bulk modulus of 196 GPa. Each 1% of volume changes a by 0.40% and c by 0.20%.", "The r²SCAN+U gap changes by +101 meV when squeezed and by −96 meV when stretched, so dE/d ln V is −4.90 eV and dE/dP is 25.0 meV per GPa.", "The gap stays direct, so the least direct gap has nearly the same slope.", "The integral of the spin density's size, which is 0.34 μB per atom, changes by −0.01% when squeezed and by +0.01% when stretched, so d ln m/d ln V is 0.00."]}, "run_times": {"this_property": ["r²SCAN+U relaxation in a fixed cell, 6 runs (36 atoms, 90 k-points, spin-polarised): from 95 s (2 steps) to 3.5 min (5 steps) on 16 vCPUs, summing to 14 min.", "r²SCAN+U single point with band energies, 3 runs (36 atoms, 90 k-points, spin-polarised): from 64 s (bands at 39 k-points) to 85 s (bands at 64 k-points) on 16 vCPUs (AMD EPYC), summing to 3.8 min.", "Together these used 4.8 vCPU-hours."]}}